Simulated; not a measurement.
{"formula": "MgAgSb", "space_group": "I-4c2", "property": "point defect", "of": {"defect": "Te on Sb's site"}, "method": {"name": "HSE06 supercell at one k-point, with the atoms held where r²SCAN left them after a search in PBEsol, and corrected for its size", "program": "VASP 6.6.1, with our DFT code for the band gap and the permittivities, and pydefect 0.10.1 for the correction"}, "notes": ["Charges from +1 to −1 were calculated, in a supercell of 96 atoms whose images lie 13.0 Å apart. There, at one mean-value k-point, away from Γ, VASP relaxed ten defect structures with PBEsol, and then, with r²SCAN, the best at each charge that the defect held. A relaxation stops, often at its first step in the second functional, once it is predicted to gain under 4 meV more in the first or 8 meV in the second, and that gain is counted. One that runs out of steps may have up to 50 meV left. The size correction (after Kumagai and Oba) uses a static permittivity of 31 to 32 by axis.", "Only the nearest neighbours are listed, so longer bonds may be left out.", "A shallow level's depth isn't the hybrid's own, since the model takes its mass and permittivity from the study in r²SCAN."], "caution": "Some of these results are doubtful; see the notes after them.", "structure": {"cell": {"a": 9.221, "c": 12.653}, "sites": [["Mg", "16i", 0.0276, 0.2809, 0.1133], ["Ag", "4a", 0, 0, 0.25], ["Ag", "4b", 0, 0, 0], ["Ag", "8e", 0.2801, 0.2801, 0.25], ["Sb", "16i", 0.0267, 0.2661, 0.3832]], "relaxed_in": "r²SCAN", "starting_structure": "a measured one from the Crystallography Open Database"}, "values": {"host_band_gap_eV": 0.3, "stable_charges": [1, 0], "further_charges_may_be_stable": true, "transition_levels": [{"charges": "+1/0", "above_valence_band_eV": 0.3, "below_conduction_band_eV": 0.0, "kind": "shallow donor"}]}, "ground_state": {"method": "r²SCAN", "program": "our DFT code", "energy_above_hull_meV_per_atom": 23, "magnetic_order": "none"}, "notes_on_the_results": {"notes": ["VASP then ran HSE06 on two of the defect's structures and on the perfect cell, with the atoms held. Those are the states that were stable in r²SCAN or might become so, and the hybrid hasn't tested any other charge. The valence-band top is the perfect cell's highest level, moved by r²SCAN's step from its k-point to the true top, and the gap of 0.3 eV is HSE06's by our DFT code. These values leave out spin–orbit coupling, which hardly changes the ground state's gap.", "As the Fermi level rises through the gap, the defect's charge goes from +1 to 0. (+1/0) is shallow: no deeper state of its electron was found, and a hydrogen-like model with a calculated band mass of 0.27 free-electron masses binds it by under 0.01 eV. No negative state was found to be stable in the gap.", "Counting from the valence-band top, the study from r²SCAN's energies, in the same gap, has (+1/0) shallow, under 0.01 eV from the conduction-band bottom by a hydrogen-like model.", "At a charge of +1, it has 4 Ag at 2.90 to 3.14 Å and 5 Mg at 2.99 to 3.55 Å, where Sb had 4 Ag at 2.86 to 2.99 Å and 5 Mg at 2.96 to 3.42 Å.", "In HSE06 some of the charge is in a band at a charge of 0, so that state is left out.", "At a charge of −1 the extra electrons spread widely from each of the search's usual starting structures that settled in PBEsol, whose conduction band lies too low. So four distorted starting structures were relaxed again at a k-point where that band lies 0.37 eV higher. None gave a settled structure with those electrons localised in the gap. A DX centre isn't ruled out.", "These further numbers aren't settled. A state at a charge of 0 isn't counted, since some of the charge is in a band. If it is counted, then by HSE06's own states, at +1 and 0, (+1/0) lies 0.21 eV inside the conduction band. The energy of so spread an electron depends on the cell. At its one k-point, the perfect crystal's lowest empty level lies 0.37 eV above the conduction-band bottom, and the electron gains up to 0.06 eV by exchange with itself.", "Another form of this crystal is 3 meV per atom lower, so this one may be unstable to a distortion that this supercell can't hold.", "The remaining notes are on the crystal's structure and ground state.", "In r²SCAN, a gap as narrow as this crystal's is often half the real one, or less."], "on_the_method": {"known_error": "Twenty donors' levels were 0.13 eV from measured ones on average, but the eight deeper than 0.1 eV were 0.3 off and the worst 1.2."}}, "run_times": {"this_property": ["Our DFT code, r²SCAN single point (24 atoms, 16 k-points): 24 s on 4 vCPUs (Intel Xeon).", "Our DFT code, HSE06 single point with band energies, 3 runs (24 atoms, 3×3×3 k-mesh): from 3.2 min (bands at 4 k-points) to 5.4 min (bands at 10 k-points) on 32 vCPUs (Intel Xeon), summing to 14 min.", "Our DFT code, r²SCAN single point with band energies (24 atoms, 75 k-points, bands at 4 k-points): 71 s on 4 vCPUs (Intel Xeon).", "Our DFT code, r²SCAN DFPT Γ-point phonons, permittivity and Born charges with their ground state (24 atoms, 75 k-points, 8×8×8 k-mesh for the density and further k-points of its own for the field's response): 21 min on 16 vCPUs (Intel Xeon).", "pydefect, finite-size charge corrections, 10 runs: 2 to 3 s each on 4 vCPUs (AMD EPYC), summing to 21 s.", "Its runs, timed or not, include those on the perfect crystal, and the semilocal search for the defect's structures."]}}